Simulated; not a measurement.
{"formula": "ZnNi2TeO6", "space_group": "Pnnm", "property": "phonon spectrum", "method": {"name": "harmonic phonons by finite displacements in r²SCAN+U", "program": "Our DFT code for the forces and phonopy 4.13 for the interpolation, with our own scripts for the force constants and sums", "known_error": "In our tests of r²SCAN, 11 of 136 crystals with a measured structure had an imaginary mode, and in 7 crystals whose lowest mode was at 20i to 73i cm⁻¹, VASP's lay within 9 cm⁻¹ of it."}, "notes": ["The force constants are from frozen waves at 8 distinct wavevectors, on a superlattice that is at least 10 Å across.", "The LO–TO splitting is from Born charges and ε∞ found by perturbation theory in our DFT code with PBEsol+U, on the crystal as relaxed in PBEsol+U, with a U of 6.2 eV on Ni, so the longitudinal modes and the highest frequency are less sure than the rest.", "The optical frequencies at Γ are without the shift of the longitudinal modes.", "The zone's boundary is listed only where a wave doubles the cell.", "The dispersion's lines are in the reciprocal axes of the conventional cell, and run from Γ up to the wave that doubles the primitive cell. A point with * is interpolated, which is least sure for the lowest branches, and can make a real mode imaginary. At ζ = 0 the longitudinal modes have their shift for that direction.", "A negative frequency is an imaginary one.", "Wavevectors q are in the reciprocal axes of the conventional cell.", "The values leave out spin–orbit coupling.", "The remaining notes are on the crystal's structure and ground state.", "In our tests on oxides of divalent Mn or Ni, the gap in r²SCAN with a U was mostly too narrow, by up to 1.8 eV.", "r²SCAN+U can choose the wrong magnetic order, or give one to a crystal that really has none."], "caution": "Some of these results are doubtful; see the notes after them.", "structure": {"cell": {"a": 5.034, "b": 5.146, "c": 8.424}, "sites": [["Zn", "2a", 0, 0, 0], ["Ni", "4f", 0, 0.5, 0.3], ["Te", "2b", 0, 0, 0.5], ["O", "4g", 0.3094, 0.1757, 0], ["O", "8h", 0.2222, 0.1661, 0.3421]], "relaxed_in": "r²SCAN+U (U = 2.4 eV on Ni)", "starting_structure": "a calculated one from the Alexandria database"}, "values": {"has_imaginary_modes": true, "most_imaginary_frequency_cm-1": -131, "most_imaginary_at": "Γ", "highest_frequency_cm-1": 871, "optical_frequencies_at_gamma_cm-1": [-131, -124, -74, 7, 52, 119, 123, 126, 171, 185, 188, 188, 193, 210, 219, 234, 235, 238, 246, 248, 255, 267, 286, 294, 299, 315, 330, 341, 360, 362, 371, 374, 375, 396, 402, 404, 406, 433, 450, 453, 471, 480, 487, 504, 538, 596, 611, 630, 636, 643, 644, 670, 673, 800, 800, 843, 843], "highest_longitudinal_frequency_at_gamma_cm-1": 871, "frequencies_at_zone_boundary_cm-1": {"q = (0, 0, 1/2)": [-128, -128, 22, 22, 64, 64, 68, 68, 118, 118, 122, 122, 185, 185, 199, 199, 216, 216, 220, 220, 251, 251, 258, 258, 287, 287, 290, 290, 321, 321, 368, 368, 370, 370, 380, 380, 404, 404, 420, 420, 442, 442, 466, 466, 480, 480, 528, 528, 602, 602, 641, 641, 652, 652, 689, 689, 800, 800, 843, 843], "q = (1/2, 1/2, 1/2)": [-120, -120, -64, -64, 110, 110, 129, 129, 135, 135, 172, 172, 172, 172, 181, 181, 186, 186, 216, 216, 233, 233, 252, 252, 278, 278, 286, 286, 325, 325, 328, 328, 364, 364, 365, 365, 381, 381, 435, 435, 462, 462, 472, 472, 492, 492, 515, 515, 623, 623, 642, 642, 658, 658, 662, 662, 828, 828, 835, 835], "q = (1/2, 1/2, 0)": [-120, -120, -70, -70, 111, 111, 122, 122, 127, 127, 170, 170, 175, 175, 178, 178, 199, 199, 212, 212, 232, 232, 243, 243, 287, 287, 287, 287, 323, 323, 326, 326, 362, 362, 368, 368, 382, 382, 435, 435, 471, 471, 472, 472, 473, 473, 528, 528, 624, 624, 633, 633, 657, 657, 667, 667, 828, 828, 835, 835], "q = (0, 1/2, 1/2)": [-101, -101, -72, -72, 99, 99, 124, 124, 131, 131, 155, 155, 180, 180, 186, 186, 212, 212, 231, 231, 234, 234, 276, 276, 276, 276, 279, 279, 301, 301, 341, 341, 356, 356, 359, 359, 399, 399, 432, 432, 443, 443, 467, 467, 522, 522, 531, 531, 609, 609, 636, 636, 655, 655, 656, 656, 807, 807, 862, 862], "q = (1/2, 0, 1/2)": [-97, -97, -77, -77, 81, 81, 121, 121, 124, 124, 169, 169, 192, 192, 200, 200, 218, 218, 219, 219, 235, 235, 268, 268, 290, 290, 298, 298, 301, 301, 322, 322, 360, 360, 371, 371, 396, 396, 396, 396, 443, 443, 454, 454, 498, 498, 520, 520, 621, 621, 638, 638, 660, 660, 675, 675, 810, 810, 852, 852], "q = (1/2, 0, 0)": [-91, -91, -90, -90, 92, 92, 107, 107, 128, 128, 164, 164, 187, 187, 200, 200, 216, 216, 219, 219, 233, 233, 281, 281, 284, 284, 290, 290, 307, 307, 324, 324, 364, 364, 365, 365, 395, 395, 396, 396, 440, 440, 468, 468, 483, 483, 526, 526, 617, 617, 641, 641, 653, 653, 681, 681, 810, 810, 853, 853], "q = (0, 1/2, 0)": [-91, -91, -87, -87, 106, 106, 106, 106, 121, 121, 161, 161, 182, 182, 194, 194, 199, 199, 222, 222, 242, 242, 269, 269, 288, 288, 294, 294, 297, 297, 335, 335, 349, 349, 359, 359, 400, 400, 434, 434, 441, 441, 479, 479, 491, 491, 560, 560, 607, 607, 635, 635, 646, 646, 660, 660, 807, 807, 863, 863]}, "dispersion_cm-1": {"(ζ, 0, 0)": {"ζ = 0": [-131, -90, -74, 0, 0, 0, 7, 52, 119, 123, 127, 171, 185, 187, 188, 193, 211, 219, 234, 235, 243, 246, 248, 255, 267, 286, 294, 302, 315, 330, 341, 360, 371, 374, 375, 379, 396, 402, 404, 409, 433, 450, 453, 471, 481, 504, 513, 538, 596, 611, 630, 643, 644, 670, 673, 696, 800, 800, 843, 868], "ζ = 1/4*": [-115, -86, -86, -68, 53, 59, 84, 100, 132, 136, 139, 159, 179, 186, 194, 200, 210, 215, 226, 230, 239, 243, 253, 266, 271, 285, 296, 298, 315, 315, 344, 349, 357, 366, 366, 386, 388, 399, 402, 403, 437, 441, 464, 471, 475, 497, 519, 534, 604, 620, 627, 647, 652, 662, 669, 692, 805, 805, 847, 862], "ζ = 1/2": [-91, -91, -90, -90, 92, 92, 107, 107, 128, 128, 164, 164, 187, 187, 200, 200, 216, 216, 219, 219, 233, 233, 281, 281, 284, 284, 290, 290, 307, 307, 324, 324, 364, 364, 365, 365, 395, 395, 396, 396, 440, 440, 468, 468, 483, 483, 526, 526, 617, 617, 641, 641, 653, 653, 681, 681, 810, 810, 853, 853]}, "(0, ζ, 0)": {"ζ = 0": [-124, -94, -74, 0, 0, 0, 7, 52, 121, 123, 126, 171, 187, 188, 188, 193, 210, 219, 234, 235, 238, 246, 248, 262, 267, 286, 294, 299, 315, 333, 341, 360, 362, 371, 375, 384, 396, 402, 406, 415, 433, 450, 471, 481, 487, 504, 538, 569, 596, 611, 630, 636, 643, 644, 670, 673, 800, 800, 843, 871], "ζ = 1/4*": [-111, -90, -85, -60, 56, 57, 88, 107, 122, 140, 145, 149, 173, 181, 189, 207, 209, 211, 216, 227, 240, 245, 252, 267, 275, 290, 291, 291, 312, 317, 344, 349, 354, 369, 371, 372, 392, 404, 416, 422, 425, 452, 477, 483, 490, 496, 546, 568, 600, 610, 634, 634, 639, 649, 662, 670, 801, 804, 852, 869], "ζ = 1/2": [-91, -91, -87, -87, 106, 106, 106, 106, 121, 121, 161, 161, 182, 182, 194, 194, 199, 199, 222, 222, 242, 242, 269, 269, 288, 288, 294, 294, 297, 297, 335, 335, 349, 349, 359, 359, 400, 400, 434, 434, 441, 441, 479, 479, 491, 491, 560, 560, 607, 607, 635, 635, 646, 646, 660, 660, 807, 807, 863, 863]}, "(0, 0, ζ)": {"ζ = 0": [-131, -124, 0, 0, 0, 7, 15, 52, 119, 123, 126, 171, 185, 187, 188, 193, 210, 219, 234, 235, 238, 246, 255, 264, 267, 286, 294, 299, 319, 330, 360, 362, 371, 374, 375, 396, 402, 404, 406, 424, 433, 450, 453, 471, 487, 492, 504, 538, 596, 611, 636, 643, 644, 670, 673, 690, 800, 800, 843, 843], "ζ = 1/4*": [-130, -125, 16, 19, 33, 35, 62, 69, 98, 112, 137, 161, 181, 187, 187, 201, 209, 213, 230, 238, 243, 245, 255, 263, 274, 285, 291, 307, 309, 328, 364, 366, 372, 372, 373, 389, 404, 405, 410, 424, 436, 449, 455, 474, 480, 485, 515, 535, 597, 608, 638, 643, 646, 660, 683, 690, 800, 800, 843, 843], "ζ = 1/2": [-128, -128, 22, 22, 64, 64, 68, 68, 118, 118, 122, 122, 185, 185, 199, 199, 216, 216, 220, 220, 251, 251, 258, 258, 287, 287, 290, 290, 321, 321, 368, 368, 370, 370, 380, 380, 404, 404, 420, 420, 442, 442, 466, 466, 480, 480, 528, 528, 602, 602, 641, 641, 652, 652, 689, 689, 800, 800, 843, 843]}}, "density_of_states": {"bin_width_cm-1": 50, "percent_of_modes": [0, 3, 8, 9, 10, 10, 6, 11, 6, 7, 4, 0, 7, 6, 0, 0, 5, 2], "percent_imaginary": 6.6}, "mean_frequency_cm-1": null, "zero_point_energy_meV_per_atom": null, "vibrational_entropy_J_per_K_mol_atoms": null, "isochoric_heat_capacity_J_per_K_mol_atoms": null}, "ground_state": {"method": "r²SCAN+U", "program": "our DFT code", "energy_above_hull_meV_per_atom": 58, "magnetic_order": "antiferromagnetic"}, "notes_on_the_results": {"notes": ["There are imaginary modes at 8 of the 8 wavevectors that were calculated. The lowest calculated mode is 131i cm⁻¹ at Γ. It has 79% of its kinetic energy on Zn and 14% on O. Zn moves furthest. So the crystal would distort at 0 K, unless zero-point motion prevents it. Heat can make such a structure stable, which harmonic phonons can't show.", "The sums over the modes don't count as values, since they need every mode to be real. With every imaginary mode, which is 6.6% of all, taken as a real one of the same size, the sums over the zone give a mean frequency of 363 cm⁻¹, a zero-point energy of 67.6 meV per atom, and at 298 K an entropy of 19.6 and a heat capacity of 18.9 J/(K·mol of atoms). The lowest gap in the spectrum runs from 569 to 596 cm⁻¹.", "The forces are those of its calculated antiferromagnetic order at 0 K."]}, "run_times": {"this_property": ["Our DFT code, r²SCAN+U single point, 84 runs (spin-polarised): from 22 s (20 atoms, 128 k-points) to 1.7 min (40 atoms, 64 k-points) on 16 vCPUs, summing to 88 min.", "Our DFT code, PBEsol+U single point, 2 runs (20 atoms, spin-polarised): 22 s (48 k-points) and 56 s (180 k-points) on 4 vCPUs (AMD EPYC).", "Our DFT code, PBEsol+U relaxation (20 atoms, 48 k-points, spin-polarised, 5 steps): 13 s on 16 vCPUs (AMD EPYC).", "Our DFT code, PBEsol+U single point with band energies, 2 runs (20 atoms, 180 k-points, spin-polarised): 18 s (bands at 8 k-points) and 31 s (bands at 81 k-points) on 16 vCPUs (AMD EPYC).", "Our DFT code, PBEsol+U DFPT permittivity and Born charges with their ground state (20 atoms, 64 k-points, further k-points of its own for the field's response, spin-polarised): 85 s on 16 vCPUs (AMD EPYC).", "phonopy, phonon spectrum and thermal properties from given force constants (20 atoms): 6 s on 4 vCPUs (AMD EPYC).", "phonopy, phonon density of states from given force constants (20 atoms): 3 s on 4 vCPUs (AMD EPYC).", "phonopy, phonon dispersion from given force constants (20 atoms): 3 s on 4 vCPUs (AMD EPYC).", "Together these used 24 vCPU-hours."]}}